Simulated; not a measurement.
{"formula": "Zr4ZnIn", "space_group": "C2/m", "property": "Bader charges", "method": {"name": "r²SCAN, with Bader's analysis of the density", "program": "our DFT code", "known_error": "In our tests on over 100 crystals, our DFT code's and VASP's mean charges of an element differed by 0.01 e in the median, and by about 0.3 e at most, in perchlorates, where our DFT code's match a calculation with all the electrons."}, "notes": ["Sites are numbered by element in the order of the structure's list, and are given only where an element's atoms differ by 0.05 e or more.", "A Bader charge is not an oxidation state: in a salt it's usually smaller, and in an alloy it also counts how the atoms share the space.", "Our own script averages the atoms' charges, and gives any maximum of the density on a bond between two like atoms of a non-metal or metalloid to those atoms.", "Electrons between the atoms, as in an electride, count as an atom's unless the density has a maximum there."], "caution": "The crystal's structure or ground state is in some doubt; see the notes after the results.", "structure": {"cell": {"a": 10.616, "b": 3.848, "c": 6.614, "beta": 108.06}, "sites": [["Zr", "4i", 0.3368, 0, 0.6793], ["Zr", "4i", 0.3428, 0, 0.1591], ["Zn", "2a", 0, 0, 0], ["In", "2c", 0, 0, 0.5]], "relaxed_in": "r²SCAN", "starting_structure": "a calculated one from the Alexandria database"}, "values": {"mean_charges_e": {"Zr": 0.57, "Zn": -1.07, "In": -1.19}, "charges_of_unlike_sites_e": {"Zr1": 0.54, "Zr2": 0.59}, "mean_basin_volumes_Å3": {"Zr": 20.1, "Zn": 21.3, "In": 26.7}}, "ground_state": {"method": "r²SCAN", "program": "our DFT code", "energy_above_hull_meV_per_atom": 86, "magnetic_order": "none"}, "notes_on_the_results": {"notes": ["The remaining notes are on the crystal's structure and ground state.", "Started from a learned potential's guess instead, DFT relaxes the crystal into another form, with space group C2/m and 21.74 Å³ per atom, which is 20 meV per atom lower, and which the energy above the hull doesn't count."]}, "run_times": {"this_property": ["Our DFT code, r²SCAN single point with Bader charges (6 atoms, 784 k-points): 60 s on 4 vCPUs (Intel Xeon)."]}}